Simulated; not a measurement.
{"material": "amorphous SiO₂/largely crystalline HfO₂ with an oxide layer of 50% Dy and 50% Li", "family": "dipole layers between amorphous silica and largely crystalline hafnia", "design": {"dopant": "Li", "codopant": "Dy", "share": 50}, "added_cations_1e14_per_cm2": {"Dy": 3.63, "Li": 3.63}, "method": "Learned potentials made this structure. NEP89 quenched the two films, and PET-MAD relaxed them, and then, with every mass set to 25 u, melted the middle of the stack at 5000 K, held it at 3200 K for 4.5 ps, cooled it to 1400 K in 9 ps and then to 100 K, and relaxed it. r²SCAN in our DFT code at 500 eV (PAW, Γ point, dipole correction) then relaxed it for up to 12 steps, towards 0.12 eV/Å. Atoms tagged 0 stayed where the potentials put them, and those tagged 2 moved as one body. The undoped stacks' and crystalline oxides' values were calculated beforehand in our DFT code, with the same PAW files. A threshold shift is the vacuum step of a blank, which is the same stack with a layer of HfO₂, less this stack's. The learned potential is poor for open 4f shells, so it melted Y in place of Dy, and only the DFT relaxation tells the two apart. There Dy is trivalent, with its 4f electrons held in the core, so their levels are left out of the gap.", "check_against_measurements": "This method missed its check: for six elements, differences between mean shifts were 0.32 V off, where 0.25 was allowed and predicting no change gives 0.44. That supports a large change's direction, and not its size. The other quantities are unchecked. Measured with Dy alone, in other stacks: about −0.25 V from a 1 nm cap, of which an unknown share reached the interface (Van Elshocht et al., Journal of Vacuum Science and Technology B 27, 209, 2009). No measured shift was compared for Li.", "limits": "There is no silicon channel, gate metal or fixed charge, and the layer was put at the interface by hand. The potentials have no explicit long-range electrostatics. PET-MAD's energies favour large dipoles more than r²SCAN's do, so it probably exaggerates differences between layers. The slab's free faces can set its gap. The melt's height is fixed by an assumed volume for each oxide, which the added thickness mostly repeats.", "note": "This is one small glass. Its step scatters from glass to glass by 0.6 to 1.2 V, depending on the layer, so only the mean of many is a prediction. A state's shares are as our DFT code divides it among the atoms, and another division would give other shares.", "caution": "Some of these results are doubtful; see the notes after them.", "zero_of_the_shifts": "The blank only adds HfO₂ to HfO₂, which should shift nothing, yet its vacuum step lies 0.26 ± 0.05 V from that of the stack with no layer, for an unknown cause. So the zero of these shifts is unsure by about that much, and those from the blank were mostly more negative than the measured ones.", "threshold_shift_of_all_cells_V": {"mean": -0.614, "standard_error": 0.071, "cells": 128, "mean_from_the_stack_with_no_layer": -0.349}, "r2SCAN": {"vacuum_step_hafnia_less_silica_eV": -0.234, "slab_gap_eV": 4.078, "highest_filled_state_shares": {"O": 0.95, "Si": 0.0, "Hf": 0.05, "Li": 0.0, "Dy": 0.0}, "lowest_empty_state_shares": {"O": 0.54, "Si": 0.06, "Hf": 0.09, "Li": 0.18, "Dy": 0.13}, "threshold_shift_V": -1.693, "largest_force_left_eV_per_angstrom": 0.464, "dopants": {"Dy": {"effective_coordination_number": 5.5, "oxygen_bond_angstrom": 2.265, "share_of_its_oxygens_on_Si": 0.47, "share_of_its_oxygens_on_Hf": 0.63}, "Li": {"effective_coordination_number": 3.26, "oxygen_bond_angstrom": 1.955, "share_of_its_oxygens_on_Si": 0.5, "share_of_its_oxygens_on_Hf": 0.71}}, "Si_O_Si_bridges": 42, "oxygens_on_one_Si": 12, "O_O_bonds": 0}, "structure_from_the_learned_potentials": {"cell_angstrom": [10.5, 10.5, 28.0], "elements": "O O O O Si O O Si Si Si O O Si O O O O Si Si O O O O O Si Si O Si O O O O O Si Si Si O Si Si Si Si O O O O O O Si O O O O O O O O O O Si Si Si O O Si O O Si O O O Si O O O O O Hf O O Hf O O O O Hf O O O O O O O Hf O Hf O Hf O O Hf O O Hf Hf Hf Hf O Hf Hf O O Hf O O Hf O O O O O O Hf Hf O Hf O O O O O Hf Hf Hf O O Hf O Hf O O Hf O O O Li Dy Li Dy O O O O O Li Dy O O Li Dy O", "tags": "1011010000011000100100010110010101111111100011011001010111101110100100012111122221221221111122111222111211122112121221212111211212122222122112221111111111111111", "positions_angstrom": [[1.82, 5.92, 10.441], [8.428, 9.501, 7.28], [1.217, 2.519, 9.484], [0.628, 3.491, 11.905], [6.46, 1.243, 5.803], [7.266, 6.016, 10.98], [7.334, 5.438, 5.52], [0.918, 10.482, 6.317], [5.293, 10.36, 8.048], [8.407, 6.592, 5.978], [3.147, 2.494, 5.886], [7.295, 5.662, 13.704], [8.489, 7.067, 10.61], [2.041, 4.934, 5.856], [6.105, 4.55, 7.77], [6.341, 0.931, 7.396], [5.183, 0.102, 9.647], [0.314, 2.493, 8.13], [7.405, 8.448, 7.975], [2.06, 10.266, 9.747], [0.814, 1.424, 7.04], [8.409, 8.034, 5.148], [5.873, 8.886, 7.587], [4.506, 5.332, 9.878], [0.693, 5.272, 6.724], [5.348, 2.839, 12.949], [5.532, 1.568, 11.905], [3.574, 0.929, 5.931], [9.287, 2.164, 8.523], [5.334, 2.754, 9.538], [3.861, 0.274, 7.407], [3.342, 9.22, 11.945], [2.281, 0.068, 5.419], [0.75, 9.571, 9.114], [9.321, 8.805, 16.302], [9.699, 2.872, 12.369], [5.881, 4.131, 12.116], [0.682, 6.528, 9.458], [9.007, 1.18, 9.804], [7.247, 4.984, 12.216], [2.231, 10.201, 11.384], [7.872, 6.982, 7.471], [10.147, 10.115, 5.369], [5.003, 0.852, 5.133], [6.296, 1.145, 18.215], [0.693, 8.101, 9.73], [0.218, 3.897, 7.389], [5.861, 1.433, 10.313], [2.198, 1.326, 11.755], [9.927, 5.966, 5.953], [1.153, 6.205, 7.952], [3.536, 6.085, 12.336], [7.592, 0.254, 5.143], [8.476, 9.951, 17.022], [3.555, 4.084, 7.897], [7.428, 1.128, 10.053], [3.029, 3.685, 11.045], [8.554, 3.989, 12.162], [1.758, 2.711, 11.016], [6.264, 4.364, 6.138], [3.255, 5.291, 10.947], [9.863, 10.347, 9.494], [9.638, 6.154, 9.818], [4.898, 4.13, 8.81], [9.522, 1.588, 11.324], [6.743, 2.852, 5.688], [3.355, 4.049, 6.271], [1.595, 4.094, 15.132], [0.94, 9.397, 7.521], [4.732, 4.597, 5.583], [8.635, 9.6, 5.67], [7.771, 8.217, 9.607], [4.578, 9.56, 21.051], [8.347, 8.022, 19.16], [8.734, 7.297, 16.525], [3.924, 3.026, 13.626], [0.074, 3.817, 16.49], [7.347, 0.814, 22.811], [2.049, 9.559, 20.845], [0.807, 2.561, 22.433], [7.347, 7.816, 22.823], [3.023, 5.85, 17.07], [7.347, 4.309, 22.817], [4.904, 4.315, 22.86], [6.987, 4.217, 15.307], [4.903, 7.809, 22.862], [4.582, 2.563, 21.046], [3.105, 7.688, 19.114], [8.559, 0.856, 19.264], [1.111, 2.026, 16.748], [9.297, 8.945, 14.674], [0.455, 7.415, 19.032], [6.052, 2.561, 22.44], [9.825, 9.56, 21.054], [4.622, 4.504, 17.524], [0.893, 3.909, 18.563], [7.753, 2.676, 18.582], [4.905, 0.813, 22.862], [7.298, 6.069, 20.862], [6.05, 9.56, 22.443], [1.215, 7.272, 14.307], [0.796, 0.543, 18.857], [7.36, 9.794, 18.727], [0.802, 6.061, 22.436], [1.966, 2.207, 18.626], [1.491, 9.214, 18.807], [2.857, 9.451, 17.258], [3.464, 7.811, 21.331], [6.046, 6.062, 22.443], [3.393, 4.378, 19.201], [8.971, 4.707, 15.414], [8.711, 7.813, 21.344], [3.736, 7.75, 15.432], [7.297, 9.562, 20.858], [9.201, 6.388, 18.38], [4.581, 6.063, 21.043], [10.159, 4.315, 22.864], [8.584, 4.54, 19.104], [2.1, 7.814, 22.809], [5.568, 9.199, 17.865], [9.827, 6.064, 21.05], [1.801, 5.762, 18.703], [4.514, 0.54, 17.541], [3.394, 0.77, 19.221], [3.467, 4.312, 21.328], [1.553, 0.022, 14.523], [4.39, 0.618, 15.581], [2.054, 2.564, 20.845], [5.047, 4.875, 15.487], [2.1, 4.308, 22.802], [1.992, 8.82, 15.393], [3.469, 0.811, 21.328], [8.715, 4.313, 21.343], [10.16, 0.812, 22.863], [9.83, 2.565, 21.05], [0.805, 9.559, 22.435], [5.528, 6.228, 17.94], [8.717, 0.812, 21.34], [2.1, 0.809, 22.799], [6.516, 3.685, 17.246], [4.302, 7.652, 17.436], [2.051, 6.068, 20.849], [10.158, 7.809, 22.867], [7.302, 2.567, 20.856], [5.984, 0.901, 14.813], [10.166, 0.02, 13.363], [4.411, 7.813, 11.974], [9.398, 6.692, 14.177], [9.026, 2.566, 17.128], [3.653, 2.528, 17.274], [0.832, 9.586, 11.952], [6.49, 2.632, 14.168], [9.788, 2.135, 13.783], [1.693, 7.846, 12.28], [2.636, 1.981, 15.104], [9.082, 7.482, 12.071], [0.402, 8.929, 16.776], [9.919, 0.925, 17.587], [3.072, 5.618, 14.566], [0.242, 5.75, 17.222]]}, "structure_after_r2SCAN": {"cell_angstrom": [10.5, 10.5, 28.0], "elements": "O O O O Si O O Si Si Si O O Si O O O O Si Si O O O O O Si Si O Si O O O O O Si Si Si O Si Si Si Si O O O O O O Si O O O O O O O O O O Si Si Si O O Si O O Si O O O Si O O O O O Hf O O Hf O O O O Hf O O O O O O O Hf O Hf O Hf O O Hf O O Hf Hf Hf Hf O Hf Hf O O Hf O O Hf O O O O O O Hf Hf O Hf O O O O O Hf Hf Hf O O Hf O Hf O O Hf O O O Li Dy Li Dy O O O O O Li Dy O O Li Dy O", "tags": "1011010000011000100100010110010101111111100011011001010111101110100100012111122221221221111122111222111211122112121221212111211212122222122112221111111111111111", "positions_angstrom": [[1.793, 5.955, 10.416], [8.428, 9.501, 7.28], [1.249, 2.476, 9.441], [0.591, 3.67, 11.718], [6.46, 1.243, 5.803], [7.188, 6.092, 10.764], [7.334, 5.438, 5.52], [0.918, 10.482, 6.317], [5.293, 10.36, 8.048], [8.407, 6.592, 5.978], [3.147, 2.494, 5.886], [7.152, 5.725, 13.475], [8.482, 7.04, 10.458], [2.041, 4.934, 5.856], [6.105, 4.55, 7.77], [6.341, 0.931, 7.396], [5.174, 0.07, 9.644], [0.314, 2.493, 8.13], [7.405, 8.448, 7.975], [2.046, 10.177, 9.927], [0.814, 1.424, 7.04], [8.409, 8.034, 5.148], [5.873, 8.886, 7.587], [4.52, 5.397, 9.779], [0.693, 5.272, 6.724], [5.249, 2.946, 12.769], [5.399, 1.55, 11.852], [3.574, 0.929, 5.931], [9.287, 2.164, 8.523], [5.309, 2.724, 9.486], [3.861, 0.274, 7.407], [2.891, 9.406, 12.5], [2.281, 0.068, 5.419], [0.75, 9.574, 9.142], [9.259, 8.889, 15.912], [9.662, 3.096, 12.226], [5.868, 4.112, 11.837], [0.651, 6.522, 9.428], [8.989, 1.201, 9.8], [7.155, 5.072, 11.999], [1.951, 10.317, 11.577], [7.872, 6.982, 7.471], [10.147, 10.115, 5.369], [5.003, 0.852, 5.133], [6.17, 1.198, 17.742], [0.617, 8.096, 9.753], [0.218, 3.897, 7.389], [5.828, 1.42, 10.28], [2.088, 1.463, 11.798], [9.927, 5.966, 5.953], [1.153, 6.205, 7.952], [3.623, 6.141, 12.199], [7.592, 0.254, 5.143], [8.424, 10.056, 16.605], [3.555, 4.084, 7.897], [7.408, 1.119, 10.07], [3.035, 3.753, 10.894], [8.525, 4.173, 11.914], [1.744, 2.817, 10.95], [6.264, 4.364, 6.138], [3.278, 5.375, 10.841], [9.878, 10.399, 9.463], [9.597, 6.106, 9.641], [4.898, 4.13, 8.81], [9.475, 1.723, 11.291], [6.743, 2.852, 5.688], [3.355, 4.049, 6.271], [1.404, 4.159, 14.743], [0.94, 9.397, 7.521], [4.732, 4.597, 5.583], [8.635, 9.6, 5.67], [7.819, 8.286, 9.569], [4.46, 9.632, 20.555], [8.23, 8.094, 18.694], [8.645, 7.396, 16.168], [3.821, 3.247, 13.38], [-0.083, 3.861, 16.104], [7.229, 0.886, 22.315], [1.931, 9.63, 20.349], [0.689, 2.632, 21.937], [7.229, 7.888, 22.326], [2.924, 5.957, 16.586], [7.229, 4.381, 22.321], [4.786, 4.386, 22.363], [6.901, 4.237, 15.057], [4.785, 7.88, 22.366], [4.464, 2.634, 20.55], [3.014, 7.783, 18.592], [8.446, 0.91, 18.788], [0.934, 2.087, 16.348], [9.078, 9.004, 14.295], [0.361, 7.525, 18.572], [5.934, 2.633, 21.944], [9.707, 9.632, 20.558], [4.518, 4.613, 17.129], [0.794, 3.992, 18.104], [7.629, 2.706, 18.155], [4.787, 0.885, 22.366], [7.18, 6.141, 20.366], [5.932, 9.632, 21.947], [1.052, 7.363, 13.905], [0.694, 0.605, 18.395], [7.236, 9.853, 18.241], [0.684, 6.133, 21.94], [1.858, 2.275, 18.164], [1.424, 9.301, 18.254], [2.789, 9.489, 16.662], [3.346, 7.882, 20.835], [5.928, 6.133, 21.947], [3.256, 4.459, 18.729], [8.814, 4.847, 15.175], [8.593, 7.884, 20.848], [3.727, 7.801, 14.808], [7.179, 9.634, 20.362], [9.113, 6.458, 17.978], [4.463, 6.134, 20.547], [10.041, 4.386, 22.368], [8.503, 4.573, 18.632], [1.982, 7.886, 22.313], [5.481, 9.275, 17.292], [9.709, 6.136, 20.554], [1.693, 5.878, 18.217], [4.404, 0.612, 17.009], [3.278, 0.78, 18.696], [3.349, 4.384, 20.832], [1.227, 0.269, 14.27], [4.189, 0.65, 15.04], [1.936, 2.635, 20.349], [4.984, 4.937, 15.125], [1.982, 4.38, 22.306], [2.0, 8.968, 14.701], [3.351, 0.883, 20.832], [8.597, 4.385, 20.847], [10.042, 0.884, 22.366], [9.712, 2.636, 20.554], [0.687, 9.63, 21.939], [5.398, 6.348, 17.495], [8.599, 0.884, 20.844], [1.982, 0.88, 22.303], [6.35, 3.766, 16.957], [4.196, 7.751, 16.885], [1.933, 6.139, 20.353], [10.04, 7.881, 22.37], [7.184, 2.638, 20.36], [5.67, 0.765, 14.055], [9.829, 0.325, 13.344], [3.994, 7.951, 12.757], [9.316, 6.711, 14.017], [8.809, 2.606, 16.616], [3.51, 2.589, 16.788], [0.447, 9.83, 11.887], [6.38, 2.639, 13.949], [9.707, 2.504, 13.703], [0.628, 7.924, 11.95], [2.439, 2.082, 14.702], [9.186, 7.371, 11.876], [0.358, 9.0, 16.261], [9.796, 1.002, 17.155], [2.972, 5.575, 14.245], [0.137, 5.836, 16.783]]}, "notes_on_the_results": {"known_limit": "Where our DFT code holds a lanthanide's 4f shell in the core, it uses pslibrary's PAW files with an added f projector. That projector was set by agreement with VASP, so a repeat in VASP isn't wholly independent. "}, "run_times": ["melt and quench of 2 cells with the learned potential PET-MAD, 64 runs (160 atoms): 2,082 to 7,195 s each on 4 vCPUs (AMD EPYC, Intel Xeon).", "r²SCAN relaxation in our DFT code, 128 runs (160 atoms): 103 to 866 s each on 16 vCPUs (AMD EPYC, Intel Xeon).", "HSE06 single point in our DFT code, 4 runs (160 atoms): 633 to 886 s each on 16 vCPUs (AMD EPYC, Intel Xeon)."]}